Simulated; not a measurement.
{"formula": "Rb3Li2RhF9", "space_group": "P-3m1", "property": "effective masses", "method": {"name": "r²SCAN without spin–orbit coupling or phonons, as the bare bands' conductivity masses, averaged over each edge's carriers at 300 K", "program": "The DFT code and BoltzTraP2 26.3.1"}, "notes": ["A carrier's mass is the harmonic mean over directions.", "The distance to the next band is the least at one k-point, among the states within 0.1 eV of the edge.", "A density-of-states mass is that of one band with both spins which would hold as many carriers.", "The moments are held in their order, which a real crystal may have lost at 300 K. Another order, even of nearly the same energy, can halve or double a heavy mass.", "Values are capped at 50 mₑ. A heavier mass is only rough, and the interpolation's noise can make it far too light.", "The remaining notes are on the crystal's structure and ground state.", "r²SCAN can choose the wrong magnetic order, or give one to a crystal that really has none."], "caution": "Some of these results are doubtful; see the notes after them.", "values": {"electron_mass_mₑ": 23, "electron_masses_by_direction_mₑ": {"in the ab plane": 17, "along c": "over 50"}, "electron_density_of_states_mass_mₑ": 7.3, "effective_density_of_conduction_states_at_300_K_per_cm3": 4.9e+20, "conduction_bottom_at": "Γ", "distance_to_the_next_conduction_band_of_its_spin_eV": 2.47, "distance_to_the_conduction_bottom_of_the_other_spin_eV": 2.3, "hole_mass_mₑ": 29, "hole_masses_by_direction_mₑ": {"in the ab plane": 20, "along c": "over 50"}, "hole_density_of_states_mass_mₑ": 16, "effective_density_of_valence_states_at_300_K_per_cm3": 1.5e+21, "valence_top_at": "L", "distance_to_the_next_valence_band_of_its_spin_eV": 0.0, "distance_to_the_valence_top_of_the_other_spin_eV": 0.34}, "structure": {"cell": {"a": 5.883, "c": 7.478}, "sites": [["Rb", "1a", 0, 0, 0], ["Rb", "2d", "1/3", "2/3", 0.3132], ["Li", "2d", "1/3", "2/3", 0.9082], ["Rh", "1b", 0, 0, 0.5], ["F", "3e", 0.5, 0, 0], ["F", "6i", 0.1538, 0.8462, 0.6487]], "relaxed_in": "r²SCAN", "starting_structure": "a calculated one from the Alexandria database"}, "ground_state": {"method": "r²SCAN", "program": "dft", "energy_above_hull_meV_per_atom": 22, "magnetic_order": "ferromagnetic", "kind_of_order_is_decided_in_this_method": false}, "notes_on_the_results": {"notes": ["Electrons, whose edge lies at Γ: 16.6 mₑ in the ab plane and 81 along c, with a harmonic mean of 22.6. Their density-of-states mass, that of one band with both spins which would hold as many carriers as all their valleys do, is 7.29 mₑ. At the edge's own wavevector, the next band of its spin lies 2.82 eV higher. Among the states within 0.1 eV of the edge, that vertical distance falls to about 2.47 eV. The other spin's edge lies about 2.30 eV higher.", "Holes, whose edge lies at L: 19.9 mₑ in the ab plane and 330 along c, with a harmonic mean of 29.0. Their density-of-states mass, that of one band with both spins which would hold as many carriers as all their valleys do, is 15.6 mₑ. At the edge's own wavevector, the next band of its spin lies 0.13 eV lower. Among the states within 0.1 eV of the edge, that vertical distance falls to zero. The other spin's edge lies about 0.34 eV lower.", "The gap of these bands, 0.43 eV, is well under HSE06's, 2.27, so their edges may be other states than the real ones, or have other shapes.", "The remaining notes are on the crystal's structure and ground state.", "The magnetic order is undecided, since the lowest states are too close to rank with confidence.", "Without a U, the gap in r²SCAN of a compound with moments on an open d shell can be several times too narrow.", "The ground state leaves out spin–orbit coupling, which is strong on Rh, and can change or remove the moments, and with them the order and any gap."], "on_the_method": {"known_error": "We have no test on magnets or on bands as narrow as its electrons' and holes', whose masses depend strongly on the functional, and whose real carriers often hop as small polarons."}}, "run_times": {"this_property": ["r²SCAN single point with band energies, 4 runs (15 atoms, 288 k-points, spin-polarised): from 12 s (bands at 38 k-points) to 47 s (bands at 320 k-points) on 16 vCPUs (Intel Xeon), summing to 2.0 min.", "BoltzTraP2, band interpolation and Boltzmann transport (15 atoms, 5 bands, 46 irreducible k-points): 3 s on 4 vCPUs (AMD EPYC).", "Together these used 32 vCPU-minutes."]}}